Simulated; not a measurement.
{"material": "Hf0.5Zr0.5O2 with Mg on 3.12% of the cation sites and compensating vacancies on 1.56% of the O sites, as a (111) film at -2% biaxial strain", "series": ["Hf0.5Zr0.5O2 with 1 X on cation sites and 1 anion vacancy, in a cell of 32 formula units, as a (111) film at -2% strain: the element X changes", "Hf0.5Zr0.5O2 with 1 Mg on cation sites and 1 anion vacancy, in a cell of 32 formula units, as a (111) film: the strain changes", "Fluorite oxides with 1 Mg on cation sites and 1 anion vacancy, in a cell of 32 formula units, as a (111) film at -2% strain: the host changes", "Hf0.5Zr0.5O2 with n Mg on cation sites and n anion vacancies, in a cell of 32 formula units, as a (111) film at -2% strain: the number n changes"], "method": "Plane-wave PAW DFT in our DFT code, with static nuclei, in a neutral periodic cell of 32 formula units, Zr16Hf15MgO63. Structures were searched with the learned potential PET-MAD, which also proposed the steps, and relaxed on r²SCAN+rVV10's forces at the k-point (¼, ¼, ¼). Values in r²SCAN, PBEsol and LDA are each relaxed again in that functional, on its own lattice, and HSE06's are single points on the r²SCAN+rVV10 structures. Energies, gaps and charges are taken on four k-points that include Γ, after a search for lower electronic states, which also tries spin in the main method, and in the others if the gap is narrow. A gap is between the last filled and the first empty level there, a defect's included. The smooth cutoff is centred at 570 eV, or 510 eV in HSE06. The film is a bulk cell with no surfaces, whose plane is held at this strain from the same composition's stress-free polar phase (positive is tensile). It can stretch and shear out of that plane. The polar phase's long axis is a, its polar and spacer layers alternate along b, and its polar axis is c. Space groups are those of the pure oxides. Each phase was tested for a plateau by relaxing its atoms further, towards 0.001 eV/Å, and then its cell if they moved, and any fall of over 0.5 meV per formula unit was kept. The cations are in one fixed quasi-random arrangement. Coordinations are Hoppe's effective ones, with their weighted bond lengths. PET-MAD tried each compensating vacancy or guest anion on each site in turn, separately in each stress-free phase. The search for the tetragonal phase leans against forms in which Hf and Zr lose their eighth bond, and of two searches for a sevenfold phase, one that keeps it whole is preferred to one that half collapses. Each rival phase is clamped to the same plane, in the lowest of the orientations that fit it best. The polar phase has the film's named orientation, and is listed again in its own lowest one, which is the fair match for its rivals. Lattices are in the first one's axes. The orientations that are tried follow the pure phase's shape and symmetry, so with dopants or vacancies an untried one can lie lower. The other methods keep the main one's orientations, which needn't be their lowest, as the functionals differ in how far they favour a denser one. A phase that wasn't found may last in an orientation that fits less well. Two cells' levels are lined up by the mean electrostatic potential at their O atoms. There is no vibrational, surface or interface energy.", "known_errors": ["The checks against measurements give mean differences, for r²SCAN+rVV10 unless another method is named. Our marks were set beforehand. A value's is in brackets, and changes between compositions or stresses have to be within 50% of their size, with 80% going the right way.", "The polar phase's lattice constants, against measured ones of HfO2 with Ce, Y or Zr and of ZrO2: 0.6% off on 16 values (mark 1%). This met our marks.", "The HSE06 gap, against a film of Hf0.5Zr0.5O2: 6% too high on 1 value (mark 10%). This met our marks.", "The tetragonal phase's energy over the monoclinic's at 0 K, against the heats of that change in hot HfO2 and ZrO2: 28% too high on 2 values (mark 30%); the change is 98% off. This missed our marks.", "Whether the dopants with which one lab found a high remanent polarisation (Y, La, Sr, Ba, Nd, Sm and Er) favour polar over monoclinic HfO2, at 6.25%, more than those with a low one (Al, Ga, In, Mg, Co and Ni): 42 of 42 pairs go the right way. This met our marks. The order within either group wasn't tested.", "Which way HfO2's phases move with more Y, Sr, Ba, Mg or Ce, against experiment: 5 of 6 go the right way. This met our marks. The wrong one is Mg's.", "Other dopants weren't checked, nor the effects of vacancies or strain.", "VASP's r²SCAN+rVV10 differs by 6% on 23 energies (of 36 meV per formula unit on average).", "In undoped crystals, on 33 energies (of 47 meV per formula unit on average), the differences from the RPA are 6% for r²SCAN+rVV10, 33% for r²SCAN, 13% for PBEsol, 35% for LDA and 50% for HSE06.", "A doped cell's stress-free phases are searched twice, the second time harder. So a lower form may remain.", "Another quasi-random arrangement of the dopants changed 84 energies between phases by 24% on average, and 28 meV per formula unit at most."], "doubts": ["Some of these results are doubtful; see the notes after them."], "energy_over_the_polar_phase_meV_per_formula_unit": {"monoclinic (P2₁/c)": {"r²SCAN+rVV10": 11.4, "r²SCAN": -4.1, "PBEsol": 2.8, "HSE06": -15.9, "methods_agree_on_the_sign": "no among these, but there is no value in LDA"}, "antipolar orthorhombic (Pbca)": {"r²SCAN+rVV10": -20.4, "r²SCAN": -16.8, "PBEsol": -17.1, "LDA": -18.9, "HSE06": -14.5, "methods_agree_on_the_sign": "yes"}, "tetragonal (P4₂/nmc)": {"r²SCAN+rVV10": 15.8, "r²SCAN": 15.9, "PBEsol": 12.1, "LDA": 5.9, "HSE06": 9.9, "methods_agree_on_the_sign": "yes"}, "best-oriented polar": {"r²SCAN+rVV10": 0.0, "r²SCAN": 0.0, "PBEsol": 0.0, "LDA": 0.0, "HSE06": 0.0, "methods_agree_on_the_sign": "too close to tell"}}, "lowest_of_these": {"r²SCAN+rVV10": "antipolar", "r²SCAN": "antipolar", "PBEsol": "antipolar", "LDA": "antipolar", "HSE06": "monoclinic or antipolar (within 2 meV)"}, "changes": {"from": "Hf0.5Zr0.5O2 with Mg on 3.12% of the cation sites and compensating vacancies on 1.56% of the O sites, as a (111) film at 0% biaxial strain", "the monoclinic (P2₁/c) phase's energy over that of the polar phase in the film's named orientation, in meV per formula unit": {"r²SCAN+rVV10": -35.3, "r²SCAN": -32.7, "PBEsol": -34.5, "HSE06": -31.7, "methods_agree_on_the_sign": "yes among these, but there is no value in LDA", "note": "In the other case a cell that this rests on has partly collapsed towards another phase or variant."}, "the antipolar orthorhombic (Pbca) phase's energy over that of the polar phase in the film's named orientation, in meV per formula unit": {"r²SCAN+rVV10": -8.2, "r²SCAN": -8.2, "PBEsol": -7.4, "LDA": -7.3, "HSE06": -7.9, "methods_agree_on_the_sign": "yes"}, "the tetragonal (P4₂/nmc) phase's energy over that of the polar phase in the film's named orientation, in meV per formula unit": {"r²SCAN+rVV10": -22.4, "r²SCAN": -25.3, "PBEsol": -23.8, "LDA": -18.4, "HSE06": -29.9, "methods_agree_on_the_sign": "yes"}, "the best-oriented polar phase's energy over that of the polar phase in the film's named orientation, in meV per formula unit": {"r²SCAN+rVV10": 0.0, "r²SCAN": 0.0, "PBEsol": 0.0, "LDA": 0.0, "HSE06": 0.0, "methods_agree_on_the_sign": "too close to tell"}, "the polar phase's gap, in eV": {"r²SCAN+rVV10": 0.03, "r²SCAN": 0.03, "PBEsol": 0.03, "LDA": 0.02, "HSE06": 0.04, "methods_agree_on_the_sign": "too close to tell"}, "the polar phase's last filled and first empty levels, in eV": {"HSE06": [0.02, 0.05]}}, "phases": {"polar orthorhombic (Pca2₁)": {"search": "PET-MAD relaxed 17 starts, of which 17 kept this phase, and r²SCAN+rVV10 refined 1.", "r²SCAN+rVV10": {"a_b_c_A": [5.196, 5.013, 5.042], "angles_deg": [88.4, 88.6, 88.5], "volume_per_cation_site_A3": 32.8, "by_element": {"Mg": {"coordination": 5.5, "bond_A": 2.081, "bader_charge_e": 1.77}, "Hf": {"coordination": 6.7, "bond_A": 2.114, "bader_charge_e": 2.72}, "Zr": {"coordination": 6.7, "bond_A": 2.13, "bader_charge_e": 2.69}, "O": {"coordination": 3.4, "bond_A": 2.121, "bader_charge_e": -1.36}}, "mean_anion_shifts_from_fluorite_A": {"tetragonal_along_a": 0.337, "polar_along_c": 0.282, "antipolar_along_c": 0.278}, "mean_stress_in_the_plane_GPa": -7.8, "rms_shift_from_the_pure_phase_A": 0.09}, "r²SCAN": {"a_b_c_A": [5.211, 5.024, 5.057], "angles_deg": [88.4, 88.6, 88.5]}, "PBEsol": {"a_b_c_A": [5.189, 5.008, 5.036], "angles_deg": [88.4, 88.6, 88.5]}, "LDA": {"a_b_c_A": [5.144, 4.971, 4.994], "angles_deg": [88.4, 88.6, 88.5]}, "gap_eV": {"r²SCAN+rVV10": 4.13, "r²SCAN": 4.2, "PBEsol": 3.7, "LDA": 3.67, "HSE06": 5.29}, "lowest_sites_found": [{"what": "anion vacancy", "bonded_sites": ["Hf", "Mg", "Zr"], "nearest_dopant_A": 2.1}]}, "monoclinic (P2₁/c)": {"search": "PET-MAD relaxed 18 starts, of which 17 kept this phase, and r²SCAN+rVV10 refined 1.", "r²SCAN+rVV10": {"a_b_c_A": [5.042, 5.147, 5.332], "angles_deg": [83.9, 87.1, 88.7], "volume_per_cation_site_A3": 34.35, "by_element": {"Mg": {"coordination": 5.4, "bond_A": 2.092, "bader_charge_e": 1.77}, "Hf": {"coordination": 6.4, "bond_A": 2.11, "bader_charge_e": 2.72}, "Zr": {"coordination": 6.3, "bond_A": 2.124, "bader_charge_e": 2.69}, "O": {"coordination": 3.3, "bond_A": 2.12, "bader_charge_e": -1.36}}, "mean_stress_in_the_plane_GPa": -2.1}, "r²SCAN": {"a_b_c_A": [5.055, 5.166, 5.361], "angles_deg": [83.7, 87.0, 88.7]}, "PBEsol": {"a_b_c_A": [5.038, 5.148, 5.336], "angles_deg": [83.8, 86.9, 88.6]}, "gap_eV": {"r²SCAN+rVV10": 4.37, "r²SCAN": 4.42, "PBEsol": 3.95, "HSE06": 5.53}, "last_filled_and_first_empty_levels'_shifts_from_the_polar_phase_eV": {"HSE06": [-0.02, 0.21]}, "lowest_sites_found": [{"what": "anion vacancy", "bonded_sites": ["Hf", "Mg", "Zr"], "nearest_dopant_A": 2.1}]}, "antipolar orthorhombic (Pbca)": {"search": "PET-MAD relaxed 22 starts, of which 22 kept this phase, and r²SCAN+rVV10 refined 2.", "r²SCAN+rVV10": {"a_b_c_A": [5.2, 4.985, 5.044], "angles_deg": [88.7, 88.5, 88.8], "volume_per_cation_site_A3": 32.65, "by_element": {"Mg": {"coordination": 5.8, "bond_A": 2.106, "bader_charge_e": 1.76}, "Hf": {"coordination": 6.7, "bond_A": 2.115, "bader_charge_e": 2.72}, "Zr": {"coordination": 6.8, "bond_A": 2.136, "bader_charge_e": 2.69}, "O": {"coordination": 3.4, "bond_A": 2.124, "bader_charge_e": -1.36}}, "mean_stress_in_the_plane_GPa": -6.9}, "r²SCAN": {"a_b_c_A": [5.212, 4.998, 5.058], "angles_deg": [88.6, 88.6, 88.8]}, "PBEsol": {"a_b_c_A": [5.193, 4.98, 5.037], "angles_deg": [88.7, 88.5, 88.7]}, "LDA": {"a_b_c_A": [5.151, 4.942, 4.995], "angles_deg": [88.7, 88.5, 88.7]}, "gap_eV": {"r²SCAN+rVV10": 4.34, "r²SCAN": 4.4, "PBEsol": 3.87, "LDA": 3.85, "HSE06": 5.5}, "last_filled_and_first_empty_levels'_shifts_from_the_polar_phase_eV": {"HSE06": [-0.12, 0.09]}, "lowest_sites_found": [{"what": "anion vacancy", "bonded_sites": ["Hf", "Hf", "Mg"], "nearest_dopant_A": 2.0}]}, "tetragonal (P4₂/nmc)": {"search": "PET-MAD relaxed 27 starts, of which 25 kept this phase, and r²SCAN+rVV10 refined 4.", "r²SCAN+rVV10": {"a_b_c_A": [5.202, 5.066, 5.071], "angles_deg": [87.5, 88.2, 87.9], "volume_per_cation_site_A3": 33.34, "by_element": {"Mg": {"coordination": 4.9, "bond_A": 2.062, "bader_charge_e": 1.77}, "Hf": {"coordination": 6.5, "bond_A": 2.124, "bader_charge_e": 2.73}, "Zr": {"coordination": 6.6, "bond_A": 2.144, "bader_charge_e": 2.69}, "O": {"coordination": 3.3, "bond_A": 2.134, "bader_charge_e": -1.36}}, "mean_stress_in_the_plane_GPa": -1.7, "rms_shift_from_the_pure_phase_A": 0.22, "share_of_Hf_and_Zr_with_eight_bonds_of_those_that_vacancies_allow": 0.48}, "r²SCAN": {"a_b_c_A": [5.236, 5.083, 5.088], "angles_deg": [87.4, 88.0, 87.6]}, "PBEsol": {"a_b_c_A": [5.197, 5.064, 5.068], "angles_deg": [87.4, 88.1, 87.8]}, "LDA": {"a_b_c_A": [5.128, 5.018, 5.023], "angles_deg": [87.5, 88.4, 88.1]}, "gap_eV": {"r²SCAN+rVV10": 4.52, "r²SCAN": 4.54, "PBEsol": 4.04, "LDA": 4.06, "HSE06": 5.66}, "last_filled_and_first_empty_levels'_shifts_from_the_polar_phase_eV": {"HSE06": [-0.1, 0.27]}, "lowest_sites_found": [{"what": "anion vacancy", "bonded_sites": ["Hf", "Hf", "Mg", "Zr"], "nearest_dopant_A": 2.1}]}, "non-polar orthorhombic (Pbcn)": {"search": "PET-MAD relaxed 2 starts, of which 0 kept this phase, and r²SCAN+rVV10 refined 1.", "not_found": "In r²SCAN+rVV10 it relaxed to a structure nearer to the tetragonal phase. It ended 0.26 Å rms from the pure tetragonal phase, with 0 atoms over 0.7 Å from its sites, and 24% of the way to the polar phase. That end lies at +20.1 meV per formula unit from the polar phase."}, "best-oriented polar": {"search": "PET-MAD relaxed 21 starts, of which 21 kept this phase, and r²SCAN+rVV10 refined 2.", "r²SCAN+rVV10": {"a_b_c_A": [5.196, 5.013, 5.042], "angles_deg": [88.4, 88.6, 88.5], "volume_per_cation_site_A3": 32.8, "by_element": {"Mg": {"coordination": 5.5, "bond_A": 2.081, "bader_charge_e": 1.77}, "Hf": {"coordination": 6.7, "bond_A": 2.114, "bader_charge_e": 2.72}, "Zr": {"coordination": 6.7, "bond_A": 2.13, "bader_charge_e": 2.69}, "O": {"coordination": 3.4, "bond_A": 2.121, "bader_charge_e": -1.36}}, "mean_stress_in_the_plane_GPa": -7.8}, "r²SCAN": {"a_b_c_A": [5.211, 5.024, 5.057], "angles_deg": [88.4, 88.6, 88.5]}, "PBEsol": {"a_b_c_A": [5.189, 5.008, 5.036], "angles_deg": [88.4, 88.6, 88.5]}, "LDA": {"a_b_c_A": [5.144, 4.971, 4.994], "angles_deg": [88.4, 88.6, 88.5]}, "gap_eV": {"r²SCAN+rVV10": 4.13, "r²SCAN": 4.2, "PBEsol": 3.7, "LDA": 3.67, "HSE06": 5.29}, "last_filled_and_first_empty_levels'_shifts_from_the_polar_phase_eV": {"HSE06": [0.0, 0.0]}}}, "r²SCAN+rVV10_structure_of_the_polar_phase": {"cell_A": [[10.389, 0.15, 0.136], [0.116, 10.024, 0.136], [0.116, 0.15, 10.082]], "fractional_positions": {"Mg": "0.0295 0.0310 0.0160", "Hf": "0.0164 0.0075 0.4979; 0.9849 0.2384 0.7492; 0.0165 0.5041 0.4968; 0.9855 0.7459 0.2502; 0.2666 0.2389 0.5005; 0.2682 0.7409 0.4994; 0.4836 0.2409 0.2493; 0.4836 0.2389 0.7471; 0.5099 0.5036 0.0026; 0.5150 0.5056 0.5019; 0.4810 0.7409 0.2502; 0.7386 0.0127 0.7489; 0.7708 0.2368 0.9972; 0.7675 0.2390 0.4993; 0.7483 0.7354 0.0111", "Zr": "0.9855 0.2410 0.2468; 0.0119 0.5115 0.0008; 0.9873 0.7351 0.7314; 0.2335 0.0107 0.2509; 0.2286 0.0102 0.7560; 0.2661 0.2414 0.9975; 0.2343 0.5114 0.2483; 0.2351 0.5076 0.7515; 0.2616 0.7476 0.9976; 0.5177 0.0084 0.9993; 0.5165 0.0083 0.4994; 0.4826 0.7422 0.7484; 0.7404 0.0127 0.2450; 0.7355 0.5052 0.2541; 0.7342 0.5062 0.7549; 0.7634 0.7401 0.5003", "O": "0.1360 0.1522 0.1286; 0.1186 0.1487 0.3785; 0.1299 0.1434 0.6243; 0.1243 0.1602 0.8740; 0.0641 0.4174 0.1840; 0.1847 0.4102 0.4309; 0.0661 0.4114 0.6816; 0.1848 0.4190 0.9369; 0.1275 0.6514 0.1233; 0.1187 0.6478 0.3750; 0.1328 0.6419 0.6194; 0.1103 0.6513 0.8723; 0.0671 0.9165 0.1970; 0.1871 0.9131 0.4372; 0.0624 0.9114 0.6820; 0.1634 0.9095 0.9304; 0.3860 0.1063 0.1255; 0.3687 0.1066 0.3754; 0.3821 0.1054 0.6263; 0.3699 0.1034 0.8749; 0.3178 0.3416 0.1803; 0.4356 0.3386 0.4336; 0.3153 0.3383 0.6803; 0.4353 0.3398 0.9270; 0.3808 0.6077 0.1261; 0.3678 0.6048 0.3760; 0.3828 0.6054 0.6258; 0.3632 0.6073 0.8764; 0.3175 0.8413 0.1793; 0.4358 0.8396 0.4306; 0.3124 0.8383 0.6816; 0.4327 0.8436 0.9300; 0.6326 0.1464 0.1227; 0.6204 0.1478 0.3736; 0.6315 0.1461 0.6233; 0.6202 0.1468 0.8737; 0.5649 0.4111 0.1854; 0.6839 0.4108 0.4352; 0.5663 0.4118 0.6858; 0.6844 0.4134 0.9371; 0.6251 0.6406 0.1299; 0.6156 0.6461 0.3781; 0.6321 0.6431 0.6285; 0.6105 0.6445 0.8812; 0.5736 0.9052 0.1773; 0.6862 0.9109 0.4266; 0.5690 0.9121 0.6827; 0.6961 0.9100 0.9286; 0.8845 0.1105 0.1235; 0.8694 0.1044 0.3745; 0.8830 0.1053 0.6231; 0.8706 0.1037 0.8721; 0.8157 0.3401 0.1770; 0.9326 0.3405 0.4303; 0.8135 0.3371 0.6804; 0.9304 0.3494 0.9232; 0.8772 0.6078 0.1264; 0.8677 0.6066 0.3753; 0.8824 0.5997 0.6252; 0.8654 0.6361 0.8779; 0.8240 0.8440 0.1647; 0.9358 0.8375 0.4351; 0.8175 0.8400 0.6820"}}, "notes_on_the_results": {"doubts": ["The cell that is listed as the monoclinic phase is strongly distorted, and lies 43% of the way to the tetragonal phase.", "In LDA, the monoclinic phase relaxed to a structure nearer to the tetragonal phase. It ended 0.15 Å rms from the pure tetragonal phase, with 0 atoms over 0.7 Å from its sites, and 12% of the way to the antipolar phase.", "The cell that is listed as tetragonal is so only on average. It has distorted with the cell's own period, and only 48% of the Hf and Zr that could have eight bonds keep them. An undistorted tetragonal phase would lie higher."]}, "run_times": ["one phase's search with PET-MAD, and its r²SCAN+rVV10 relaxations in our DFT code, 10 runs (95 atoms): 523 to 2,620 s each on 4 vCPUs (AMD EPYC).", "tighter r²SCAN+rVV10 relaxations of the phases in our DFT code, 6 runs (95 atoms): 82 to 160 s each on 8 vCPUs (AMD EPYC, Intel Xeon).", "one phase's r²SCAN+rVV10 relaxations in our DFT code as a clamped film, with starts and steps from PET-MAD, 6 runs (95 atoms): 170 to 694 s each on 4 vCPUs (AMD EPYC).", "r²SCAN+rVV10 single points in our DFT code, with a search for lower electronic states and Bader charges (95 atoms): 1,142 s on 8 vCPUs (AMD EPYC).", "the phases, bands and saddle relaxed again in r²SCAN, in our DFT code, with steps from PET-MAD (95 atoms): 2,706 s on 8 vCPUs (Intel Xeon).", "tighter r²SCAN relaxations of the phases in our DFT code (95 atoms): 1,085 s on 8 vCPUs (Intel Xeon).", "r²SCAN single points in our DFT code, with a search for lower electronic states (95 atoms): 2,754 s on 8 vCPUs (Intel Xeon).", "the phases, bands and saddle relaxed again in PBEsol, in our DFT code, with steps from PET-MAD (95 atoms): 1,720 s on 8 vCPUs (Intel Xeon).", "tighter PBEsol relaxations of the phases in our DFT code (95 atoms): 1,156 s on 8 vCPUs (Intel Xeon).", "PBEsol single points in our DFT code, with a search for lower electronic states (95 atoms): 403 s on 8 vCPUs (Intel Xeon).", "the phases, bands and saddle relaxed again in LDA, in our DFT code, with steps from PET-MAD (95 atoms): 1,926 s on 8 vCPUs (Intel Xeon).", "tighter LDA relaxations of the phases in our DFT code (95 atoms): 174 s on 8 vCPUs (AMD EPYC).", "LDA single points in our DFT code, with a search for lower electronic states (95 atoms): 218 s on 8 vCPUs (Intel Xeon).", "HSE06 single points in our DFT code, with a search for lower electronic states (95 atoms): 3,036 s on 16 vCPUs (Intel Xeon)."]}